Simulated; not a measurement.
{"formula": "K3(HF)2(HSO4)(SO4)", "space_group": "C2", "property": "infrared spectrum", "method": {"name": "r²SCAN, from the harmonic vibrations at Γ and the Born charges", "program": "dft", "known_error": "In our tests of r²SCAN on 200 measured infrared and Raman lines of 41 crystals, half of the frequencies were within 1.6% and nine in ten within 7%, soft ones worst, but no intensity was compared with a measurement."}, "notes": ["By symmetry, the optical modes are 52A + 53B, seen in both Raman and infrared spectra.", "Only a few kinds of bond are examined in naming a mode's motion, so it may also stretch others.", "The lines are at their harmonic, transverse frequencies. Stability away from Γ wasn't calculated. Intensities are areas, averaged over directions and for a mole of the formula as it's written. A relative one has the largest as 100. Brackets give the direction of the field that is absorbed. Only the main shares of the kinetic energy are given.", "The remaining notes are on the crystal's structure and ground state.", "The gap in r²SCAN is typically 20 to 30% too narrow, by our tests."], "caution": "Some of these results are doubtful; see the notes after them.", "structure": {"cell": {"a": 20.543, "b": 6.138, "c": 8.217, "beta": 109.89}, "sites": [["K", "2a", 0, 0, 0], ["K", "2b", 0, 0.227, 0.5], ["K", "4c", 0.16, 0.4495, 0.0707], ["K", "4c", 0.2283, 0.4575, 0.6632], ["H", "4c", 0.0061, 0.4783, 0.1759], ["H", "4c", 0.0816, 0.7635, 0.6523], ["H", "4c", 0.1335, 0.1098, 0.3646], ["S", "4c", 0.0996, 0.7257, 0.3572], ["S", "4c", 0.1524, 0.9511, 0.862], ["O", "4c", 0.0572, 0.6292, 0.1868], ["O", "4c", 0.0789, 0.8552, 0.7521], ["O", "4c", 0.0802, 0.9607, 0.3566], ["O", "4c", 0.0833, 0.6119, 0.4976], ["O", "4c", 0.1452, 0.9946, 0.0297], ["O", "4c", 0.163, 0.1478, 0.7754], ["O", "4c", 0.1729, 0.7065, 0.3778], ["O", "4c", 0.2032, 0.7803, 0.8703], ["F", "4c", 0.0298, 0.36, 0.8373], ["F", "4c", 0.1695, 0.2215, 0.3676]], "relaxed_in": "r²SCAN", "starting_structure": "a measured one from the Crystallography Open Database"}, "values": {"infrared_active_lines": 105, "strongest_line_cm-1": 2351, "its_intensity_km_per_mol": 2453, "total_intensity_km_per_mol": 17644, "highest_polar_longitudinal_frequency_cm-1": 2913, "lines": [{"frequency_cm-1": 33, "symmetry": "B (⊥ b)", "relative_intensity": 0, "raman_active": true, "kinetic_energy": "O 56%, K 30%"}, {"frequency_cm-1": 47, "symmetry": "A (∥ b)", "relative_intensity": 0, "raman_active": true, "kinetic_energy": "O 64%, K 24%", "motion": "turns HSO₄ groups"}, {"frequency_cm-1": 57, "symmetry": "A (∥ b)", "relative_intensity": 0, "raman_active": true, "kinetic_energy": "O 46%, K 29%, S 17%"}, {"frequency_cm-1": 60, "symmetry": "B (⊥ b)", "relative_intensity": 0, "raman_active": true, "kinetic_energy": "O 45%, K 29%, S 18%"}, {"frequency_cm-1": 71, "symmetry": "B (⊥ b)", "relative_intensity": 0, "raman_active": true, "kinetic_energy": "O 59%, K 22%"}, {"frequency_cm-1": 72, "symmetry": "A (∥ b)", "relative_intensity": 0, "raman_active": true, "kinetic_energy": "O 75%"}, {"frequency_cm-1": 78, "symmetry": "A (∥ b)", "relative_intensity": 0, "raman_active": true, "kinetic_energy": "O 43%, K 26%, S 16%"}, {"frequency_cm-1": 80, "symmetry": "B (⊥ b)", "relative_intensity": 0, "raman_active": true, "kinetic_energy": "K 49%, O 40%"}, {"frequency_cm-1": 81, "symmetry": "B (⊥ b)", "relative_intensity": 1, "raman_active": true, "kinetic_energy": "K 49%, F 23%, O 20%"}, {"frequency_cm-1": 83, "symmetry": "A (∥ b)", "relative_intensity": 0, "raman_active": true, "kinetic_energy": "O 53%, K 28%"}, {"frequency_cm-1": 89, "symmetry": "B (⊥ b)", "relative_intensity": 0, "raman_active": true, "kinetic_energy": "K 34%, O 34%, F 25%"}, {"frequency_cm-1": 91, "symmetry": "A (∥ b)", "relative_intensity": 0, "raman_active": true, "kinetic_energy": "O 36%, K 29%, F 23%"}, {"frequency_cm-1": 95, "symmetry": "B (⊥ b)", "relative_intensity": 0, "raman_active": true, "kinetic_energy": "O 59%, K 25%"}, {"frequency_cm-1": 97, "symmetry": "A (∥ b)", "relative_intensity": 0, "raman_active": true, "kinetic_energy": "K 54%, O 25%"}, {"frequency_cm-1": 98, "symmetry": "B (⊥ b)", "relative_intensity": 0, "raman_active": true, "kinetic_energy": "O 47%, K 20%, F 20%"}, {"frequency_cm-1": 103, "symmetry": "B (⊥ b)", "relative_intensity": 0, "raman_active": true, "kinetic_energy": "O 43%, K 32%"}, {"frequency_cm-1": 103, "symmetry": "A (∥ b)", "relative_intensity": 0, "raman_active": true, "kinetic_energy": "K 48%, O 35%"}, {"frequency_cm-1": 106, "symmetry": "B (⊥ b)", "relative_intensity": 0, "raman_active": true, "kinetic_energy": "K 55%, O 22%"}, {"frequency_cm-1": 107, "symmetry": "A (∥ b)", "relative_intensity": 0, "raman_active": true, "kinetic_energy": "K 47%, O 32%"}, {"frequency_cm-1": 111, "symmetry": "A (∥ b)", "relative_intensity": 0, "raman_active": true, "kinetic_energy": "K 54%, O 21%, F 16%"}, {"frequency_cm-1": 117, "symmetry": "A (∥ b)", "relative_intensity": 0, "raman_active": true, "kinetic_energy": "O 35%, K 31%, F 28%"}, {"frequency_cm-1": 117, "symmetry": "B (⊥ b)", "relative_intensity": 0, "raman_active": true, "kinetic_energy": "K 42%, O 41%"}, {"frequency_cm-1": 120, "symmetry": "A (∥ b)", "relative_intensity": 0, "raman_active": true, "kinetic_energy": "O 47%, F 22%, S 16%"}, {"frequency_cm-1": 125, "symmetry": "B (⊥ b)", "relative_intensity": 0, "raman_active": true, "kinetic_energy": "F 35%, K 34%, O 28%"}, {"frequency_cm-1": 125, "symmetry": "A (∥ b)", "relative_intensity": 0, "raman_active": true, "kinetic_energy": "O 46%, K 40%"}, {"frequency_cm-1": 127, "symmetry": "B (⊥ b)", "relative_intensity": 0, "raman_active": true, "kinetic_energy": "K 75%"}, {"frequency_cm-1": 127, "symmetry": "B (⊥ b)", "relative_intensity": 0, "raman_active": true, "kinetic_energy": "K 47%, O 24%, F 22%"}, {"frequency_cm-1": 133, "symmetry": "A (∥ b)", "relative_intensity": 2, "raman_active": true, "kinetic_energy": "K 39%, O 33%, F 18%"}, {"frequency_cm-1": 136, "symmetry": "B (⊥ b)", "relative_intensity": 2, "raman_active": true, "kinetic_energy": "K 53%, O 21%, F 18%"}, {"frequency_cm-1": 137, "symmetry": "A (∥ b)", "relative_intensity": 0, "raman_active": true, "kinetic_energy": "K 47%, F 30%, O 19%"}, {"frequency_cm-1": 142, "symmetry": "B (⊥ b)", "relative_intensity": 0, "raman_active": true, "kinetic_energy": "O 46%, K 37%"}, {"frequency_cm-1": 143, "symmetry": "A (∥ b)", "relative_intensity": 0, "raman_active": true, "kinetic_energy": "O 36%, K 32%, F 23%"}, {"frequency_cm-1": 148, "symmetry": "B (⊥ b)", "relative_intensity": 0, "raman_active": true, "kinetic_energy": "O 42%, K 31%, F 25%"}, {"frequency_cm-1": 148, "symmetry": "A (∥ b)", "relative_intensity": 0, "raman_active": true, "kinetic_energy": "F 61%, K 26%", "motion": "shifts HF groups"}, {"frequency_cm-1": 150, "symmetry": "B (⊥ b)", "relative_intensity": 1, "raman_active": true, "kinetic_energy": "F 65%, K 20%", "motion": "shifts HF groups"}, {"frequency_cm-1": 152, "symmetry": "A (∥ b)", "relative_intensity": 0, "raman_active": true, "kinetic_energy": "F 44%, O 32%, K 22%"}, {"frequency_cm-1": 157, "symmetry": "B (⊥ b)", "relative_intensity": 0, "raman_active": true, "kinetic_energy": "K 60%, O 24%"}, {"frequency_cm-1": 159, "symmetry": "B (⊥ b)", "relative_intensity": 2, "raman_active": true, "kinetic_energy": "K 55%, F 21%, O 21%"}, {"frequency_cm-1": 160, "symmetry": "A (∥ b)", "relative_intensity": 0, "raman_active": true, "kinetic_energy": "K 67%"}, {"frequency_cm-1": 163, "symmetry": "B (⊥ b)", "relative_intensity": 0, "raman_active": true, "kinetic_energy": "K 36%, O 32%, F 29%"}, {"frequency_cm-1": 165, "symmetry": "A (∥ b)", "relative_intensity": 2, "raman_active": true, "kinetic_energy": "O 51%, K 28%"}, {"frequency_cm-1": 170, "symmetry": "B (⊥ b)", "relative_intensity": 3, "raman_active": true, "kinetic_energy": "K 67%, O 23%"}, {"frequency_cm-1": 173, "symmetry": "A (∥ b)", "relative_intensity": 1, "raman_active": true, "kinetic_energy": "F 42%, K 40%, O 16%"}, {"frequency_cm-1": 190, "symmetry": "A (∥ b)", "relative_intensity": 0, "raman_active": true, "kinetic_energy": "O 60%, F 19%, K 15%"}, {"frequency_cm-1": 197, "symmetry": "B (⊥ b)", "relative_intensity": 0, "raman_active": true, "kinetic_energy": "O 52%, F 21%, K 19%"}, {"frequency_cm-1": 209, "symmetry": "B (⊥ b)", "relative_intensity": 3, "raman_active": true, "kinetic_energy": "O 60%, F 23%"}, {"frequency_cm-1": 213, "symmetry": "A (∥ b)", "relative_intensity": 0, "raman_active": true, "kinetic_energy": "O 63%, F 15%"}, {"frequency_cm-1": 314, "symmetry": "B (⊥ b)", "relative_intensity": 0, "raman_active": true, "kinetic_energy": "F 52%, O 42%", "motion": "shifts HF groups"}, {"frequency_cm-1": 315, "symmetry": "A (∥ b)", "relative_intensity": 0, "raman_active": true, "kinetic_energy": "F 52%, O 42%", "motion": "shifts HF groups"}, {"frequency_cm-1": 360, "symmetry": "B (⊥ b)", "relative_intensity": 2, "raman_active": true, "kinetic_energy": "F 54%, O 31%", "motion": "shifts HF groups"}, {"frequency_cm-1": 362, "symmetry": "A (∥ b)", "relative_intensity": 4, "raman_active": true, "kinetic_energy": "F 53%, O 32%", "motion": "shifts HF groups"}, {"frequency_cm-1": 410, "symmetry": "A (∥ b)", "relative_intensity": 0, "raman_active": true, "kinetic_energy": "O 99%", "motion": "bends HSO₄ groups"}, {"frequency_cm-1": 413, "symmetry": "B (⊥ b)", "relative_intensity": 0, "raman_active": true, "kinetic_energy": "O 99%", "motion": "bends HSO₄ groups"}, {"frequency_cm-1": 424, "symmetry": "A (∥ b)", "relative_intensity": 0, "raman_active": true, "kinetic_energy": "O 98%", "motion": "bends SO₄ groups"}, {"frequency_cm-1": 425, "symmetry": "B (⊥ b)", "relative_intensity": 0, "raman_active": true, "kinetic_energy": "O 98%", "motion": "bends SO₄ groups"}, {"frequency_cm-1": 439, "symmetry": "B (⊥ b)", "relative_intensity": 1, "raman_active": true, "kinetic_energy": "O 95%", "motion": "bends HSO₄ groups"}, {"frequency_cm-1": 442, "symmetry": "A (∥ b)", "relative_intensity": 0, "raman_active": true, "kinetic_energy": "O 96%", "motion": "bends HSO₄ groups"}, {"frequency_cm-1": 493, "symmetry": "A (∥ b)", "relative_intensity": 0, "raman_active": true, "kinetic_energy": "O 89%", "motion": "bends SO₄ groups"}, {"frequency_cm-1": 495, "symmetry": "B (⊥ b)", "relative_intensity": 2, "raman_active": true, "kinetic_energy": "O 89%", "motion": "bends SO₄ groups"}, {"frequency_cm-1": 572, "symmetry": "B (⊥ b)", "relative_intensity": 2, "raman_active": true, "kinetic_energy": "O 77%, S 19%", "motion": "bends HSO₄ groups"}, {"frequency_cm-1": 573, "symmetry": "A (∥ b)", "relative_intensity": 0, "raman_active": true, "kinetic_energy": "O 76%, S 20%", "motion": "bends HSO₄ groups"}, {"frequency_cm-1": 581, "symmetry": "B (⊥ b)", "relative_intensity": 2, "raman_active": true, "kinetic_energy": "O 77%, S 22%", "motion": "bends HSO₄ groups"}, {"frequency_cm-1": 584, "symmetry": "A (∥ b)", "relative_intensity": 0, "raman_active": true, "kinetic_energy": "O 79%, S 19%", "motion": "bends HSO₄ groups"}, {"frequency_cm-1": 587, "symmetry": "A (∥ b)", "relative_intensity": 2, "raman_active": true, "kinetic_energy": "O 77%, S 22%", "motion": "bends HSO₄ groups"}, {"frequency_cm-1": 589, "symmetry": "B (⊥ b)", "relative_intensity": 0, "raman_active": true, "kinetic_energy": "O 78%, S 21%", "motion": "bends HSO₄ groups"}, {"frequency_cm-1": 600, "symmetry": "B (⊥ b)", "relative_intensity": 4, "raman_active": true, "kinetic_energy": "O 74%, S 22%", "motion": "bends SO₄ groups"}, {"frequency_cm-1": 603, "symmetry": "A (∥ b)", "relative_intensity": 3, "raman_active": true, "kinetic_energy": "O 75%, S 21%", "motion": "bends SO₄ groups"}, {"frequency_cm-1": 625, "symmetry": "B (⊥ b)", "relative_intensity": 1, "raman_active": true, "kinetic_energy": "O 76%, S 19%", "motion": "bends SO₄ groups"}, {"frequency_cm-1": 626, "symmetry": "A (∥ b)", "relative_intensity": 0, "raman_active": true, "kinetic_energy": "O 77%, S 19%", "motion": "bends SO₄ groups"}, {"frequency_cm-1": 636, "symmetry": "B (⊥ b)", "relative_intensity": 3, "raman_active": true, "kinetic_energy": "O 76%, S 18%", "motion": "bends SO₄ groups"}, {"frequency_cm-1": 638, "symmetry": "A (∥ b)", "relative_intensity": 2, "raman_active": true, "kinetic_energy": "O 77%, S 17%", "motion": "bends SO₄ groups"}, {"frequency_cm-1": 846, "symmetry": "B (⊥ b)", "relative_intensity": 13, "raman_active": true, "kinetic_energy": "O 69%, S 29%", "motion": "stretches S–O"}, {"frequency_cm-1": 858, "symmetry": "A (∥ b)", "relative_intensity": 2, "raman_active": true, "kinetic_energy": "O 70%, S 28%", "motion": "stretches S–O"}, {"frequency_cm-1": 906, "symmetry": "B (⊥ b)", "relative_intensity": 0, "raman_active": true, "kinetic_energy": "H 92%", "motion": "bends HSO₄ groups"}, {"frequency_cm-1": 908, "symmetry": "A (∥ b)", "relative_intensity": 0, "raman_active": true, "kinetic_energy": "H 89%", "motion": "bends HSO₄ groups"}, {"frequency_cm-1": 970, "symmetry": "B (⊥ b)", "relative_intensity": 1, "raman_active": true, "kinetic_energy": "O 94%", "motion": "stretches S–O symmetrically"}, {"frequency_cm-1": 970, "symmetry": "A (∥ b)", "relative_intensity": 0, "raman_active": true, "kinetic_energy": "O 93%", "motion": "stretches S–O symmetrically"}, {"frequency_cm-1": 1000, "symmetry": "B (⊥ b)", "relative_intensity": 2, "raman_active": true, "kinetic_energy": "H 92%", "motion": "turns HF groups"}, {"frequency_cm-1": 1000, "symmetry": "A (∥ b)", "relative_intensity": 0, "raman_active": true, "kinetic_energy": "H 92%", "motion": "turns HF groups"}, {"frequency_cm-1": 1015, "symmetry": "B (⊥ b)", "relative_intensity": 30, "raman_active": true, "kinetic_energy": "O 47%, S 36%, H 16%", "motion": "stretches S–O antisymmetrically"}, {"frequency_cm-1": 1032, "symmetry": "A (∥ b)", "relative_intensity": 0, "raman_active": true, "kinetic_energy": "H 82%", "motion": "turns HF groups"}, {"frequency_cm-1": 1035, "symmetry": "B (⊥ b)", "relative_intensity": 7, "raman_active": true, "kinetic_energy": "O 63%, H 20%, S 16%", "motion": "stretches S–O"}, {"frequency_cm-1": 1042, "symmetry": "A (∥ b)", "relative_intensity": 49, "raman_active": true, "kinetic_energy": "O 46%, S 37%, H 16%", "motion": "stretches S–O antisymmetrically"}, {"frequency_cm-1": 1049, "symmetry": "A (∥ b)", "relative_intensity": 0, "raman_active": true, "kinetic_energy": "O 76%, S 22%", "motion": "stretches S–O"}, {"frequency_cm-1": 1050, "symmetry": "B (⊥ b)", "relative_intensity": 12, "raman_active": true, "kinetic_energy": "H 68%, O 23%", "motion": "turns HF groups"}, {"frequency_cm-1": 1088, "symmetry": "A (∥ b)", "relative_intensity": 0, "raman_active": true, "kinetic_energy": "O 53%, S 33%", "motion": "stretches S–O antisymmetrically"}, {"frequency_cm-1": 1090, "symmetry": "B (⊥ b)", "relative_intensity": 17, "raman_active": true, "kinetic_energy": "O 60%, S 37%", "motion": "stretches S–O antisymmetrically"}, {"frequency_cm-1": 1124, "symmetry": "B (⊥ b)", "relative_intensity": 3, "raman_active": true, "kinetic_energy": "H 69%, O 20%", "motion": "turns HF groups"}, {"frequency_cm-1": 1127, "symmetry": "A (∥ b)", "relative_intensity": 2, "raman_active": true, "kinetic_energy": "H 75%, O 17%", "motion": "turns HF groups"}, {"frequency_cm-1": 1137, "symmetry": "B (⊥ b)", "relative_intensity": 5, "raman_active": true, "kinetic_energy": "H 91%", "motion": "turns HF groups"}, {"frequency_cm-1": 1187, "symmetry": "A (∥ b)", "relative_intensity": 4, "raman_active": true, "kinetic_energy": "H 62%, O 23%", "motion": "turns HF groups"}, {"frequency_cm-1": 1198, "symmetry": "A (∥ b)", "relative_intensity": 16, "raman_active": true, "kinetic_energy": "O 42%, S 31%, H 27%", "motion": "stretches S–O antisymmetrically"}, {"frequency_cm-1": 1199, "symmetry": "B (⊥ b)", "relative_intensity": 33, "raman_active": true, "kinetic_energy": "O 45%, S 35%, H 20%", "motion": "stretches S–O antisymmetrically"}, {"frequency_cm-1": 1206, "symmetry": "B (⊥ b)", "relative_intensity": 7, "raman_active": true, "kinetic_energy": "O 45%, S 36%, H 18%", "motion": "stretches S–O antisymmetrically"}, {"frequency_cm-1": 1224, "symmetry": "A (∥ b)", "relative_intensity": 2, "raman_active": true, "kinetic_energy": "O 43%, S 37%, H 21%", "motion": "stretches S–O antisymmetrically"}, {"frequency_cm-1": 1235, "symmetry": "A (∥ b)", "relative_intensity": 6, "raman_active": true, "kinetic_energy": "O 48%, S 40%", "motion": "stretches S–O antisymmetrically"}, {"frequency_cm-1": 1238, "symmetry": "B (⊥ b)", "relative_intensity": 8, "raman_active": true, "kinetic_energy": "O 53%, S 42%", "motion": "stretches S–O antisymmetrically"}, {"frequency_cm-1": 1330, "symmetry": "B (⊥ b)", "relative_intensity": 8, "raman_active": true, "kinetic_energy": "H 80%", "motion": "bends HSO₄ groups"}, {"frequency_cm-1": 1341, "symmetry": "A (∥ b)", "relative_intensity": 0, "raman_active": true, "kinetic_energy": "H 82%", "motion": "bends HSO₄ groups"}, {"frequency_cm-1": 2333, "symmetry": "A (∥ b)", "relative_intensity": 96, "raman_active": true, "kinetic_energy": "H 92%", "motion": "stretches H–F"}, {"frequency_cm-1": 2351, "symmetry": "B (⊥ b)", "relative_intensity": 100, "raman_active": true, "kinetic_energy": "H 92%", "motion": "stretches H–F"}, {"frequency_cm-1": 2507, "symmetry": "B (⊥ b)", "relative_intensity": 44, "raman_active": true, "kinetic_energy": "H 93%", "motion": "stretches H–F"}, {"frequency_cm-1": 2523, "symmetry": "A (∥ b)", "relative_intensity": 72, "raman_active": true, "kinetic_energy": "H 93%", "motion": "stretches H–F"}, {"frequency_cm-1": 2871, "symmetry": "A (∥ b)", "relative_intensity": 25, "raman_active": true, "kinetic_energy": "H 93%", "motion": "stretches O–H"}, {"frequency_cm-1": 2873, "symmetry": "B (⊥ b)", "relative_intensity": 92, "raman_active": true, "kinetic_energy": "H 93%", "motion": "stretches O–H"}]}, "ground_state": {"method": "r²SCAN", "program": "dft", "energy_above_hull_meV_per_atom": 0, "magnetic_order": "none"}, "notes_on_the_results": {"notes": ["The second strongest line, at 2333 cm⁻¹, is 96% as strong as the strongest, so a small error could make them change places.", "The Born charges, as means over directions and each element's atoms, are 1.20 for K, 0.87 for H, 3.23 for S, −1.35 for O and −0.96 for F. A line's dipole needn't follow from the mean Born charges, since their principal values run from 0.28 to 2.12 for H, from −2.42 to −0.71 for O and from −1.62 to −0.62 for F.", "A proton lies in a short hydrogen bond, which harmonic vibrations describe poorly."]}, "run_times": {"this_property": ["r²SCAN DFPT Γ-point phonons, permittivity and Born charges with their ground state (36 atoms, 24 k-points, further k-points of its own for the field's response): 2.6 min on 16 vCPUs (Intel Xeon)."]}}